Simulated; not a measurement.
{"formula": "SrMo0.5Cr0.5O4", "space_group": "I4_1/a", "property": "random alloy", "of": {"alloy": "SrMo1-xCrxO4", "x": 0.5}, "method": {"name": "r²SCAN on a special quasirandom cell of 120 atoms, at 0 K and without the entropy of mixing; the gap is HSE06's without spin–orbit coupling, self-consistent on one k-point, plus what a dense mesh adds in the end members, and with degenerate band edges averaged", "program": "The DFT code, and icet 4.0 for the arrangement", "known_error": "We have no test on chromates, and in our tests on 35 oxides of other early transition metals with wide gaps, HSE06 lay 1.0 eV above the measured edge of absorption on average; in 15 alloys, mostly of tetrahedral semiconductors, its bowing was 0.2 eV off on average."}, "notes": ["A point with no name holds a band edge of an end member, and in the alloy may lie on a valley's slope.", "In our tests two codes' mixing energies differed by up to 1.3 meV per atom, which here would be 0.03 eV in the interaction parameter.", "The distances are means over each shared site's 4 nearest atoms.", "Our list of phases has no other structure of this formula, so none was compared.", "Coordinates of k are in the reciprocal axes of the conventional cell."], "caution": "Some of these results are doubtful; see the notes after them.", "structure": {"origin_choice": 2, "cell": {"a": 5.31, "c": 12.146}, "sites": [["Sr", "4a", 0, 0.25, 0.125], [{"Mo": 0.5, "Cr": 0.5}, "4b", 0, 0.25, 0.625], ["O", "16f", 0.1231, 0.0122, 0.7029]], "relaxed_in": "r²SCAN", "starting_structure": "one between the relaxed SrMoO4 and SrCrO4, both begun in the structure of SrMoO4, which is a measured one from the Crystallography Open Database"}, "values": {"band_gap_eV": 4.09, "band_gap_with_spin_orbit_eV": 4.09, "gap_type": null, "valence_top_at": "near k = (0.21, 0.1, 0.01)", "conduction_bottom_at": "Γ", "least_direct_gap_eV": 4.1, "gaps_to_the_conduction_edge_at_other_points_eV": {"near k = (0.35, 0.54, 0)": 4.35}, "bowing_at_this_x_eV": 2.02, "end_members_gaps_in_this_structure_eV": {"SrMoO4": 5.25, "SrCrO4": 3.85}, "mixing_energy_meV_per_atom": 4.7, "interaction_parameter_eV_per_shared_site": 0.113, "formation_energy_eV_per_atom": -2.651, "density_g_per_cm3": 4.37, "volume_Å3_per_atom": 14.27, "volume_above_vegards_law_percent": 0.3, "mean_nearest_neighbour_distances_Å": {"Mo–O": 1.77, "Cr–O": 1.65}}, "ground_state": {"method": "r²SCAN", "program": "dft", "energy_above_hull_meV_per_atom": 12}, "notes_on_the_results": {"notes": ["The direct and indirect gaps are too close to tell which is the smaller.", "The bowing is of the gap from near k = (0.21, 0.1, 0.01) to Γ, which is 5.33 eV in SrMoO4 and 3.85 in SrCrO4.", "Among measured and predicted phases the hull is of SrCrO4 (P2_1/c) and SrMoO4 (I4_1/a), and lies 7 meV per atom below the end members in this structure, from which the mixing energy is taken.", "The structure is the supercell's average, in SrMoO4's symmetry, and the atoms lie up to 0.12 Å from its sites. A learned potential took the relaxation's first steps, and DFT finished it.", "The formation energy is relative to fcc Sr (ferromagnetic in r²SCAN, unlike the real metal; the moments lower it by about 8 meV per atom), bcc Mo, antiferromagnetic bcc Cr and O₂ molecules."]}, "run_times": {"this_property": ["r²SCAN single point, 7 runs (12 atoms): from 5 s (75 k-points, spin-polarised) to 12 s (245 k-points) on 4 vCPUs (AMD EPYC), summing to 67 s.", "r²SCAN relaxation, 3 runs (12 atoms): from 5 s (75 k-points, 5 steps) to 11 s (75 k-points, 6 steps) on 4 vCPUs (AMD EPYC), summing to 26 s.", "r²SCAN relaxation (120 atoms, 2×2×2 k-mesh, 4 steps): 1.7 min on 16 vCPUs (AMD EPYC).", "r²SCAN single point with band energies, 8 runs (12 atoms): from 4 s (75 k-points, bands at 3 k-points) to 15 s (75 k-points, bands at 81 k-points) on 4 vCPUs (AMD EPYC), summing to 67 s.", "r²SCAN single point with band energies (120 atoms, 1 k-point, bands at 9 k-points): 76 s on 16 vCPUs (AMD EPYC).", "The learned potential PET-OMat, first guess at the structure, which DFT may not use (12 atoms): 11 s on 4 vCPUs (AMD EPYC).", "The learned potential PET-MAD, relaxations of the shaken end members, with the choice of their supercell (120 atoms): 92 s on 4 vCPUs (AMD EPYC).", "HSE06 single point with band energies, 4 runs (12 atoms, bands at 3 k-points): from 15 s (32 k-points) to 24 s (75 k-points) on 16 vCPUs (AMD EPYC), summing to 83 s.", "icet and the learned potential PET-MAD, search for a special quasirandom structure, and its relaxation to start DFT from (120 atoms): 88 s on 4 vCPUs (AMD EPYC).", "r²SCAN+SOC single point with band energies, 2 runs (12 atoms, 10 k-points, bands at 3 k-points): 12 to 13 s each on 4 vCPUs (AMD EPYC).", "HSE06 single point with unfolded bands (120 atoms, 1 k-point, bands at 3 k-points): 46 min on 16 vCPUs (AMD EPYC).", "Together these used 14 vCPU-hours.", "Its runs, timed or not, include those on its pure end members."]}}